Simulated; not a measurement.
{"property": "core-level binding energies and their shifts (XPS)", "surface": "bare NiAl(110)", "species": "CO2 (carbon dioxide), adsorbed whole. Its C is bonded to 1 Ni of the surface; 2 of its O are each bonded to 1 Al of the surface.", "structure_from": "r²SCAN+rVV10 in our DFT code relaxed it, after a search with a learned potential. It's the lowest structure found in which the adsorbate stays whole, but the search also met a lower product of a reaction. In that functional it lies at -0.82 eV from the clean slab and the free adsorbate.", "series": ["Core levels after adsorption of oxidants on bare NiAl(110), changing the oxidant", "Core levels after adsorption of CO2 on bare silicides and aluminides, changing the compound"], "slab": "The slab was cut from the bulk crystal, with 4 atomic layers. The lowest 2 are held at the bulk's places. Here its cell has 32 Ni, 32 Al, 2 O and C in all, on 0.92 nm², which makes 1.08 of the added species per nm².", "definition": "A binding energy is the energy that takes one electron out of that atom's core shell, with the other electrons relaxed and the nuclei held, as in the main line of an X-ray photoelectron spectrum (XPS). It counts from the Fermi level. For a shift from a gas, the clean face's work function is added. A shift is this line less the other, so that a positive one is a higher binding energy. Its initial-state part is the change in the depth of the shell's Kohn–Sham level without a hole, and its final-state part is the rest, which is negative where the hole is better screened. Satellites, multiplets and vibrations are left out.", "method": "Plane-wave PAW DFT in VASP 6.6.1, in r²SCAN, RPBE and PBEsol, all on that one structure, with a cutoff of 450 eV, real-space projectors, Gaussian smearing of 0.15 eV, a Γ-centred 3×3 mesh, and the Coulomb kernel cut off across the vacuum. The PAW files are Ni, Al_GW, O and C. Each energy is the difference of two self-consistent total energies, with and without the hole (ΔSCF). The hole is spherical and has no spin, and the rest of the core is frozen. The runs have no spin. The electron goes to the Fermi level. Our own classical correction, for a charge and its mirror image with the calculated dipole, takes out the repulsion of the hole's periodic images. Charges are Bader's, from critic2, and count the hole's own. They're only a rough guide to a shift, since a hole makes its atom's basin swell, and the border between two atoms of one element moves easily. So a species' gain of Bader electrons overstates what the hole draws from the slab, most of all where its atom is bonded to the surface. A bond here is a distance within about 0.4 Å of the sum of two covalent radii.", "scale": "The calculation gives only differences, so each functional is made to match one measured line of each element, which no shift depends on: O 1s at 539.9 eV in H2O gas (as given by Ozaki et al., 2016); C 1s at 290.84 eV in CH4 gas (as given by Wang and Chong, 2025); Ni 2p3/2 at 852.8 eV from the Fermi level in NiAl (as given by Hsu et al., 1988); Al 2p3/2 at 72.7 eV from the Fermi level in aluminium (as given by Preobrajenski et al., 2021).", "known_errors": "Our lab check was on faces of metals, clean and with atoms or small molecules. r²SCAN missed 19 measured shifts of the substrate's own top atoms by 0.07 eV on average, or 20% of their mean size (RPBE by 0.06 eV and PBEsol by 0.06 eV), and by 0.1 at most, and had the right sign in 15 of the 15 of 0.2 eV or more. It missed 34 binding energies by 0.20 eV on average, or 0.05% (RPBE by 0.26 eV and PBEsol by 0.27 eV), and by 0.7 at most. In a change of those from one species or surface to another it missed by 0.29 eV, or 23% of the changes' mean size. That met our own marks. It had no case like this one, with such a species on this sort of substrate, so these values' errors may be larger. The scale of Al is set in a metallic crystal, and carries over to other materials less well. On such scales r²SCAN's binding energies of gases were off from measurements by -0.1 to +0.1 eV for Sn, -1.2 to -0.3 eV for Ti, -1.1 to -0.3 eV for Cr, +0.3 to +0.4 eV for Fe and +0.2 to +0.9 eV for Co (at most 0.3%), and no other element was tested. A distance between such a line and another element's has that error too, and shifts between like compounds should be surer. On the molecules by which we chose the PAW files, r²SCAN's shifts differed on average from those of all-electron PySCF, whose whole core relaxes, by 0.03 eV for O (2%; 8 molecules; 0.05 eV in the final-state part alone), 0.05 eV for C (1%; 10 molecules; 0.03 eV in the final-state part alone), 0.08 eV for Ni (8%; 3 molecules; 0.23 eV in the final-state part alone) and 0.15 eV for Al (6%; 6 molecules; 0.09 eV in the final-state part alone). In tests on Al, Cu or Ru, a line moved by 0.02 eV on average and 0.07 at most with the holes twice as far apart, at the same coverage (6 holes, in PBEsol); by 0.01 eV on average and 0.02 at most with a finer k-mesh (6 holes, in PBEsol); by 0.04 eV on average and 0.14 at most with a cutoff of 600 eV and exact projectors (6 holes, in r²SCAN). At the top of a tall species the holes' distance moved one by 0.11 eV. No thicker slab of a metal was tested. No shift of a surface species from a free molecule was checked against measurements, and such a one also has the error of the face's vacuum level. The lines are for this coverage, and include the field of the species in the other cells. In three PBEsol tests outside metals, a quarter of the coverage moved a line by 0.14 to 0.37 eV, or 14 to 27% of the species' change to the vacuum level. A line also depends on its structure: bonds 0.02 Å shorter moved one molecule's Hf 4f by 0.22 eV.", "substrate": {"about": "Its own lines are of a hole in a supercell of 128 atoms of the bulk crystal, at the slab's calculated lattice. The scales' crystals have lattices of their own, so even a pure metal's line can differ a little from the one that sets its scale.", "binding_energy_eV": {"Ni 2p3/2": {"r²SCAN": 852.87, "RPBE": 852.87, "PBEsol": 852.87}, "Al 2p3/2": {"r²SCAN": 72.42, "RPBE": 72.48, "PBEsol": 72.46}}, "clean_face's_work_function_eV": {"r²SCAN": 4.83, "RPBE": 4.62, "PBEsol": 4.81}, "work_function_with_the_species_in_r²SCAN_eV": 5.17}, "lines": [{"line": "O 1s", "atom": "O1", "which_is": "O in CO2, bonded to C, and to Al of the surface", "atoms_like_it_with_itself": 2, "bond_lengths_ang": {"C": [1.3], "surface Al": [1.87]}, "height_over_the_clean_face's_outermost_heavy_atom_ang": 1.8, "binding_energy_eV": {"r²SCAN": 531.06, "RPBE": 531.07, "PBEsol": 531.23}, "shifts": [{"from": "free CO2's O bonded to C", "eV": {"r²SCAN": -5.55, "RPBE": -5.57, "PBEsol": -5.39}, "initial-state_part_in_r²SCAN_eV": -1.16, "final-state_part_in_r²SCAN_eV": -4.39}], "in_r²SCAN": {"bader_charge_without_and_with_the_hole_e": [-1.33, -0.83], "species'_gain_of_bader_electrons_with_the_hole": 0.64, "correction_for_the_hole's_images_already_included_eV": -0.01}}, {"line": "C 1s", "atom": "C2", "which_is": "C in CO2, bonded to 2 O, and to Ni of the surface", "atoms_like_it_with_itself": 1, "bond_lengths_ang": {"O": [1.3, 1.3], "surface Ni": [1.89]}, "height_over_the_clean_face's_outermost_heavy_atom_ang": 1.3, "binding_energy_eV": {"r²SCAN": 286.68, "RPBE": 286.57, "PBEsol": 286.75}, "shifts": [{"from": "free CO2's C bonded to 2 O", "eV": {"r²SCAN": -6.13, "RPBE": -5.98, "PBEsol": -5.81}, "initial-state_part_in_r²SCAN_eV": -0.72, "final-state_part_in_r²SCAN_eV": -5.41}], "in_r²SCAN": {"bader_charge_without_and_with_the_hole_e": [1.22, 0.24], "species'_gain_of_bader_electrons_with_the_hole": 0.96, "correction_for_the_hole's_images_already_included_eV": 0.0}}, {"line": "Ni 2p3/2", "atom": "Ni3", "which_is": "surface Ni bonded to 6 Al and 3 Ni, and to C of the species", "atoms_like_it_with_itself": 1, "bond_lengths_ang": {"Al": [2.38, 2.42, 2.46, 2.46, 2.61, 2.62], "Ni": [2.76, 2.76, 2.8], "species C": [1.89]}, "height_over_the_clean_face's_outermost_heavy_atom_ang": -0.2, "binding_energy_eV": {"r²SCAN": 853.09, "RPBE": 853.07, "PBEsol": 853.06}, "shifts": [{"from": "the substrate's own line", "eV": {"r²SCAN": 0.22, "RPBE": 0.2, "PBEsol": 0.19}, "initial-state_part_in_r²SCAN_eV": 0.18, "final-state_part_in_r²SCAN_eV": 0.04}], "in_r²SCAN": {"bader_charge_without_and_with_the_hole_e": [-1.39, -0.7], "correction_for_the_hole's_images_already_included_eV": 0.0}}, {"line": "Al 2p3/2", "atom": "Al4", "which_is": "surface Al bonded to 6 Ni and 3 Al, and to O of the species", "atoms_like_it_with_itself": 2, "bond_lengths_ang": {"Ni": [2.43, 2.44, 2.62, 2.64, 2.66, 2.69], "Al": [2.9, 2.92, 2.99], "species O": [1.87]}, "height_over_the_clean_face's_outermost_heavy_atom_ang": 0.2, "binding_energy_eV": {"r²SCAN": 73.01, "RPBE": 73.03, "PBEsol": 73.01}, "shifts": [{"from": "the substrate's own line", "eV": {"r²SCAN": 0.59, "RPBE": 0.56, "PBEsol": 0.56}, "initial-state_part_in_r²SCAN_eV": 0.57, "final-state_part_in_r²SCAN_eV": 0.02}], "in_r²SCAN": {"bader_charge_without_and_with_the_hole_e": [1.84, 0.59], "correction_for_the_hole's_images_already_included_eV": 0.0}}], "agreement_of_the_functionals": {"shifts_whose_sign_they_agree_on": 4, "shifts_whose_sign_they_disagree_on": 0, "their_mean_span": "0.14 eV, or 4% of the shifts' mean size"}, "clean_face's_top_atoms'_binding_energies_in_r²SCAN_eV": ["Al bonded to 6 Ni and 4 Al, 0.0 Å deep: 72.25", "Ni bonded to 6 Al and 4 Ni, 0.2 Å deep: 852.50", "Al bonded to 8 Ni and 6 Al, 2.1 Å deep: 72.27", "Ni bonded to 8 Al and 6 Ni, 2.1 Å deep: 852.83"], "structure": {"about": "In Å, with z along the outward normal. The atoms with lines are numbered, and the rest of the species and the slab's nearest atoms follow.", "cell_ang": [[11.43, 0.0, 0.0], [-5.715, 8.082, 0.0], [0.0, 0.0, 18.0]], "atoms": ["O1 0.00 0.00 0.00", "C2 -0.45 1.12 -0.48", "Ni3 -1.63 1.12 -1.95", "Al4 -0.11 -0.98 -1.59", "O 0.01 2.24 0.00", "Al -0.12 3.22 -1.59", "Al -2.99 1.12 -3.90", "Al -0.10 1.12 -3.82", "Ni -1.54 -2.91 -1.98", "Ni 1.33 -2.91 -1.98", "Al -3.00 -0.91 -1.78", "Al -3.00 3.16 -1.78", "Ni 1.51 1.13 -2.02", "Ni 1.30 -0.89 -3.82", "Ni -1.52 -0.88 -3.84", "Ni -1.52 3.13 -3.84", "Ni -4.43 1.12 -1.98", "Al 2.81 -0.92 -1.77", "Al -0.10 -2.91 -3.87", "Al 2.81 3.17 -1.77"]}, "run_times": ["the ground state of a slab in VASP, in PBEsol and then RPBE and then r²SCAN (67 atoms): 1,094 s on 16 vCPUs (AMD EPYC).", "a core hole of a slab in VASP, in PBEsol and then RPBE and then r²SCAN, 4 runs (67 atoms): 637 to 852 s each on 16 vCPUs (AMD EPYC, Intel Xeon)."]}